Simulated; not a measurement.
{"formula": "CsRb2Bi", "space_group": "Fm-3m", "property": "relaxed structure and formation energy", "method": {"name": "r²SCAN+rVV10", "program": "our DFT code"}, "notes": ["A learned potential took the relaxation's first steps, and DFT finished it. No distortion of lower symmetry was looked for, except any that an order of spins or orbitals brings, so the crystal may be unstable against one.", "The values with spin–orbit coupling rest on a further run, with no atom moved. All the others leave it out. In our tests on six compounds, our DFT code and VASP differed by 0.01 eV per atom on average in the coupling's effect on the formation energy.", "The hull is built from a list of measured and predicted phases of these elements, in the same method. Most of those were relaxed by a learned potential and then loosely by DFT, which in a few left the potential's cell as it was.", "Without spin–orbit coupling, which lowers free atoms of Tl, Pb, Bi and Po, the cohesive energy is too high.", "The formation energy is relative to bcc Cs, bcc Rb and rhombohedral Bi.", "Our list of phases has no other structure of this formula, so none was compared.", "The relaxed crystal is itself among the listed phases, one from the Materials Project.", "Its two gaps alone don't show whether spin–orbit coupling has inverted the bands.", "Without spin–orbit coupling, the gap in r²SCAN+rVV10 of a compound of Pb, Bi or Po can be far wider than the real one, as it is in PbTe and Bi₂Te₃.", "With spin–orbit coupling a gap in r²SCAN+rVV10 is usually too narrow, unless the bands are inverted, so it needn't be nearer the real one than the gap without."], "structure": {"cell": {"a": 8.95}, "sites": [["Cs", "4a", 0, 0, 0], ["Rb", "8c", 0.25, 0.25, 0.25], ["Bi", "4b", 0.5, 0.5, 0.5]], "relaxed_in": "r²SCAN+rVV10", "before_relaxation": {"source": "a calculated one from the Materials Project", "space_group": "Fm-3m", "cell": {"a": 9.083}, "sites": [["Cs", "4a", 0, 0, 0], ["Rb", "8c", 0.25, 0.25, 0.25], ["Bi", "4b", 0.5, 0.5, 0.5]]}}, "values": {"formation_energy_eV_per_atom": -0.527, "energy_above_hull_meV_per_atom": 0, "cohesive_energy_eV_per_atom": 1.77, "band_gap_eV": 0.9, "gap_is_direct": false, "least_direct_gap_eV": 1.02, "density_g_per_cm3": 4.75, "volume_Å3_per_atom": 44.81, "magnetic_order": "none", "formation_energy_with_spin_orbit_eV_per_atom": -0.514, "band_gap_with_spin_orbit_eV": 0.5, "least_direct_gap_with_spin_orbit_eV": 0.61, "dimensions_of_bonding": 3, "is_polar": false, "nearest_neighbours_Å": {"Cs–Rb": 3.88, "Rb–Bi": 3.88}, "neighbours": {"Cs": "8 Rb at 3.88 Å and 6 Bi at 4.48 Å", "Rb": "4 Bi at 3.88 Å, 4 Cs at 3.88 Å and 6 Rb at 4.48 Å", "Bi": "8 Rb at 3.88 Å and 6 Cs at 4.48 Å"}, "lowest_mixture_of_other_formulas": [{"formula": "Rb3Bi", "space_group": "Fm-3m", "share_of_atoms": 0.667, "formation_energy_eV_per_atom": -0.48, "structure_is_from": "the Materials Project"}, {"formula": "Cs3Bi", "space_group": "Fm-3m", "share_of_atoms": 0.333, "formation_energy_eV_per_atom": -0.538, "structure_is_from": "the Materials Project"}], "energy_above_that_mixture_meV_per_atom": -28}, "notes_on_the_results": {"notes": ["No moments survive from a start with parallel spins.", "The band gap is indirect, from X to Γ. The least direct gap lies at Γ."], "on_the_method": {"known_error": "On compounds with a large volume per atom in our tests, it missed measured formation enthalpies by 0.06 eV per atom and volumes by 1.7% on average. Its competing phases and elements may have used any of our builds. Put on one zero, their energies agreed within 0.13 meV per atom in nine of ten, but about one magnetic run in fifty ended in another state."}}, "run_times": {"relaxation_and_ground_state": ["The learned potential PET-MAD, first guess at the structure, which DFT may not use (4 atoms): 16 s on 4 vCPUs (AMD EPYC).", "Our DFT code, r²SCAN+rVV10 single point, 2 runs (4 atoms, 4×4×4 k-mesh): 4 s and 5 s (spin-polarised) on 4 vCPUs (AMD EPYC).", "Our DFT code, r²SCAN+rVV10 relaxation, 2 runs (4 atoms): 6 s (6×6×6 k-mesh, 2 steps) and 7 s (5×5×5 k-mesh, 4 steps) on 4 vCPUs (AMD EPYC).", "Our DFT code, r²SCAN+rVV10 single point with band energies, 2 runs (4 atoms, 5×5×5 k-mesh): 5 s (bands at 11 k-points) and 7 s (bands at 47 k-points) on 4 vCPUs (AMD EPYC).", "Our DFT code, r²SCAN+rVV10+SOC single point with band energies (4 atoms, 4×4×4 k-mesh, bands at 7 k-points): 7 s on 4 vCPUs (AMD EPYC).", "Our DFT code, r²SCAN+rVV10+SOC single point with band energies (4 atoms, 4×4×4 k-mesh, with a search for the band edges over many further k-points): 7 s on 16 vCPUs (AMD EPYC).", "Together these used 5.7 vCPU-minutes."]}}